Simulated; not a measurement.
{"formula": "Mg2Co3Ga", "space_group": "R-3m", "property": "relaxed structure and formation energy", "method": {"name": "r²SCAN", "program": "dft", "known_error": "On magnetic metals in our tests, it missed measured formation enthalpies by 0.08 eV per atom and volumes by 2% on average. Its competing phases and elements may have used any of our builds. Put on one zero, their energies agreed within 0.13 meV per atom in nine of ten, but about one magnetic run in fifty ended in another state."}, "notes": ["A learned potential took the relaxation's first steps, and DFT finished it. No distortion of lower symmetry was looked for, except any that an order of spins or orbitals brings, so the crystal may be unstable against one.", "The hull is built from a list of measured and predicted phases of these elements, in the same method. Most of those were relaxed by a learned potential and then loosely by DFT, which in a few left the potential's cell as it was.", "In our tests the cohesive energies of 22 transition metals missed by 0.4 eV per atom on average, and a compound carries its elements' errors in proportion.", "The states at the Fermi level are averaged over about 0.1 eV.", "The formation energy is relative to hcp Mg, ferromagnetic fcc Co (lower in r²SCAN than its usual form) and α-Ga.", "r²SCAN puts the magnetic metals Cr, Fe and Co too low in energy beside many of their compounds, so one that has been made can seem unstable, most of all where that element is among its competing phases. In our tests, the formation energies of CoSb, Co₂P, Zr₂Co, HfCo₂, FeGe, FeSi and Cr₃Si lay about 0.1 to 0.2 eV per atom above measured ones, but those of Pt's alloys with Cr or Fe (CrPt₃, FePt, FePt₃ and Fe₃Pt) lay about as far below.", "r²SCAN can give a metal moments that are too large, or that the real one lacks, and can choose the wrong order."], "values": {"formation_energy_eV_per_atom": -0.141, "energy_above_hull_meV_per_atom": 0, "cohesive_energy_eV_per_atom": 3.55, "band_gap_eV": 0.0, "states_at_fermi_level_per_eV_per_atom": 0.31, "unenhanced_sommerfeld_coefficient_mJ_per_K2_per_mol_of_atoms": 0.73, "density_g_per_cm3": 5.86, "volume_Å3_per_atom": 13.93, "magnetic_order": "ferromagnetic", "kind_of_order_is_decided_in_this_method": true, "net_moment_μB_per_formula_unit": 4.25, "dimensions_of_bonding": 3, "is_polar": false, "nearest_neighbours_Å": {"Co–Co": 2.45, "Co–Ga": 2.46, "Mg–Co": 2.85}, "neighbours": {"Mg": "9 Co (6 at 2.85 and 3 at 2.94 Å), 3 Ga at 2.88 Å and 4 Mg (1 at 2.91 and 3 at 3.04 Å)", "Co": "4 Co at 2.45 Å, 2 Ga at 2.46 Å and 6 Mg (4 at 2.85 and 2 at 2.94 Å) [icosahedron]", "Ga": "6 Co at 2.46 Å and 6 Mg at 2.88 Å [icosahedron]"}, "lowest_mixture_of_other_formulas": [{"formula": "Mg3Co4Ga2", "space_group": "C2/m", "share_of_atoms": 0.75, "formation_energy_eV_per_atom": -0.159, "structure_is_from": "our own calculations"}, {"formula": "Co", "share_of_atoms": 0.167}, {"formula": "Mg", "share_of_atoms": 0.083}], "energy_above_that_mixture_meV_per_atom": -22}, "structure": {"cell": {"a": 4.893, "c": 12.09}, "sites": [["Mg", "6c", 0, 0, 0.3795], ["Co", "9d", 0.5, 0, 0.5], ["Ga", "3a", 0, 0, 0]], "relaxed_in": "r²SCAN", "before_relaxation": {"source": "a calculated one from the Alexandria database", "space_group": "R-3m", "cell": {"a": 4.922, "c": 12.046}, "sites": [["Mg", "6c", 0, 0, 0.3792], ["Co", "9d", 0.5, 0, 0.5], ["Ga", "3a", 0, 0, 0]]}}, "notes_on_the_results": {"notes": ["Another structure of this formula, one from OQMD in space group P6_3/mmc, lies 10 meV per atom above the crystal.", "The relaxed crystal is itself among the listed phases, one from our own calculations."]}, "run_times": {"relaxation_and_ground_state": ["The learned potential PET-OMat, first guess at the structure, which DFT may not use (6 atoms): 9 s on 4 vCPUs (AMD EPYC).", "r²SCAN single point, 9 runs: from 8 s (6 atoms, 7×7×7 k-mesh, light settings) to 39 s (6 atoms, 7×7×7 k-mesh, spin-polarised, light settings) on 4 vCPUs (Intel Xeon), summing to 3.1 min.", "r²SCAN single point, 9 runs (spin-polarised): from 7 s (12 atoms, 196 k-points, light settings) to 52 s (24 atoms, 256 k-points) on 16 vCPUs, summing to 2.6 min.", "r²SCAN relaxation, 5 runs (spin-polarised): from 5 s (6 atoms, 8×8×8 k-mesh, 6 steps) to 21 s (6 atoms, 1,024 k-points, 5 steps) on 16 vCPUs, summing to 61 s.", "r²SCAN single point with band energies (6 atoms, 1,024 k-points, bands at 278 k-points, spin-polarised): 12 s on 16 vCPUs (AMD EPYC).", "Together these used 74 vCPU-minutes."]}}